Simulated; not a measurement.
{"material": "amorphous SiO₂/largely crystalline HfO₂ with an oxide layer of 75% Po and 25% Ta", "family": "dipole layers between amorphous silica and largely crystalline hafnia", "design": {"dopant": "Po", "codopant": "Ta", "share": 25}, "added_cations_1e14_per_cm2": {"Po": 5.44, "Ta": 1.81}, "method": "Learned potentials made this structure. NEP89 quenched the two films, and PET-MAD relaxed them, and then, with every mass set to 25 u, melted the middle of the stack at 5000 K, held it at 3200 K for 4.5 ps, cooled it to 1400 K in 9 ps and then to 100 K, and relaxed it. r²SCAN at 500 eV (PAW, Γ point, dipole correction) then relaxed it for up to 12 steps, towards 0.12 eV/Å. Atoms tagged 0 stayed where the potentials put them, and those tagged 2 moved as one body. The undoped stacks' and crystalline oxides' values were calculated beforehand in the DFT code, with the same PAW files. A threshold shift is the vacuum step of a blank, which is the same stack with a layer of HfO₂, less this stack's.", "check_against_measurements": "This method missed its check: for six elements, differences between mean shifts were 0.32 V off, where 0.25 was allowed and predicting no change gives 0.44. That supports a large change's direction, and not its size. The other quantities are unchecked. No measured shift was compared for Po.", "limits": "There is no silicon channel, gate metal or fixed charge, and the layer was put at the interface by hand. The potentials have no explicit long-range electrostatics. PET-MAD's energies favour large dipoles more than r²SCAN's do, so it probably exaggerates differences between layers. The slab's free faces can set its gap. The melt's height is fixed by an assumed volume for each oxide, which the added thickness mostly repeats.", "note": "This is one small glass. Its step scatters from glass to glass by 0.6 to 1.2 V, depending on the layer, so only the mean of many is a prediction. A state's shares are as the DFT code divides it among the atoms, and another division would give other shares.", "zero_of_the_shifts": "The blank only adds HfO₂ to HfO₂, which should shift nothing, yet its vacuum step lies 0.26 ± 0.05 V from that of the stack with no layer, for an unknown cause. So the zero of these shifts is unsure by about that much, and those from the blank were mostly more negative than the measured ones.", "threshold_shift_of_all_cells_V": {"mean": -0.857, "standard_error": 0.063, "cells": 126, "mean_from_the_stack_with_no_layer": -0.587}, "r2SCAN": {"vacuum_step_hafnia_less_silica_eV": -1.733, "slab_gap_eV": 3.146, "highest_filled_state_shares": {"Si": 0.02, "O": 0.87, "Hf": 0.01, "Po": 0.1, "Ta": 0.0}, "lowest_empty_state_shares": {"Si": 0.01, "O": 0.47, "Hf": 0.03, "Po": 0.49, "Ta": 0.01}, "threshold_shift_V": -0.108, "largest_force_left_eV_per_angstrom": 0.107, "dopants": {"Po": {"effective_coordination_number": 3.73, "oxygen_bond_angstrom": 2.093, "share_of_its_oxygens_on_Si": 0.39, "share_of_its_oxygens_on_Hf": 0.33}, "Ta": {"effective_coordination_number": 4.45, "oxygen_bond_angstrom": 1.897, "share_of_its_oxygens_on_Si": 0.0, "share_of_its_oxygens_on_Hf": 0.8}}, "Si_O_Si_bridges": 44, "oxygens_on_one_Si": 8, "O_O_bonds": 0}, "structure_from_the_learned_potentials": {"cell_angstrom": [10.5, 10.5, 30.0], "elements": "Si O O O O Si Si O O O Si O Si O O Si Si O Si Si O O O O O O O Si O O Si O O O O O O O Si O Si Si O O Si O Si O O O O Si O O O O Si O O O Si O O Si O O Si O O Si Si Si O O O O Hf O O Hf Hf O O O O O Hf O O O O O Hf O O O Hf O O O O O O Hf O O Hf Hf Hf O O O O O Hf O O Hf Hf Hf O O Hf O O Hf O O O O Hf Hf O O Hf O Hf O Hf Hf O Hf Hf O O O Po Po O O O O Po O O Po O O O O O Ta Po O Ta O O O Po", "tags": "1111101001001000110101010100110100111100100110101001001000011110010110111121112112111211121211222122111121221212211111122222212121221122221222221111111111111111111111111", "positions_angstrom": [[6.081, 3.395, 12.112], [6.541, 8.476, 12.384], [1.701, 8.457, 11.423], [8.826, 9.476, 12.542], [4.605, 2.724, 11.865], [1.683, 9.349, 5.998], [9.21, 6.784, 9.697], [3.358, 4.165, 8.594], [4.925, 0.256, 5.756], [8.405, 7.913, 10.518], [9.61, 0.079, 6.182], [5.833, 0.377, 8.222], [4.13, 1.328, 11.243], [0.012, 7.313, 8.874], [5.95, 8.423, 5.426], [5.747, 9.278, 8.492], [8.453, 2.375, 10.125], [0.77, 4.413, 12.466], [7.364, 8.308, 6.27], [9.339, 2.841, 14.198], [2.105, 6.207, 7.841], [9.052, 1.62, 13.188], [8.967, 1.576, 6.004], [9.803, 3.244, 10.425], [4.511, 8.769, 7.547], [5.63, 8.742, 9.956], [7.072, 8.589, 7.854], [4.584, 9.181, 5.953], [8.788, 0.885, 10.723], [9.62, 5.895, 15.075], [1.116, 0.447, 8.303], [2.884, 0.468, 11.812], [8.209, 4.13, 6.694], [3.106, 8.949, 5.275], [8.443, 6.847, 12.973], [7.456, 9.535, 17.23], [8.343, 2.71, 15.513], [5.38, 0.294, 11.461], [8.014, 2.541, 6.926], [8.266, 6.064, 8.595], [8.09, 8.142, 12.089], [0.682, 6.831, 7.47], [0.907, 7.991, 6.391], [0.469, 0.167, 12.287], [5.426, 9.185, 11.48], [1.533, 2.036, 8.288], [9.366, 0.438, 12.176], [8.243, 2.182, 8.498], [1.43, 4.816, 9.971], [2.145, 10.183, 7.31], [6.48, 2.259, 6.518], [1.618, 10.101, 11.317], [10.131, 0.107, 7.74], [10.202, 5.732, 6.814], [6.548, 2.728, 13.522], [7.892, 6.78, 6.101], [8.597, 5.654, 7.045], [3.987, 2.076, 7.328], [8.492, 9.428, 5.863], [9.7, 5.776, 10.839], [0.194, 4.5, 10.969], [3.35, 6.626, 10.111], [7.131, 2.991, 10.895], [5.31, 1.259, 6.96], [0.48, 10.253, 5.304], [3.653, 1.727, 9.763], [3.064, 2.584, 8.526], [1.235, 10.384, 9.79], [4.122, 8.422, 11.957], [2.675, 5.5, 9.161], [2.974, 7.424, 11.491], [8.443, 5.601, 14.016], [9.048, 8.267, 19.11], [0.311, 2.722, 20.527], [1.966, 9.321, 22.911], [0.175, 0.183, 21.057], [3.557, 9.524, 19.219], [4.436, 4.274, 14.66], [8.965, 9.321, 22.91], [5.518, 6.814, 20.598], [2.003, 6.757, 20.569], [3.717, 8.994, 24.724], [5.279, 5.423, 19.145], [3.728, 5.468, 21.092], [3.684, 0.251, 21.06], [1.962, 1.348, 22.71], [0.026, 4.254, 19.191], [0.208, 5.457, 21.039], [5.506, 2.943, 19.053], [5.466, 4.069, 22.91], [6.974, 4.863, 17.365], [8.966, 4.073, 22.913], [7.186, 4.201, 19.33], [3.792, 9.651, 17.25], [3.715, 1.302, 24.664], [0.214, 6.554, 24.675], [3.717, 10.434, 23.193], [5.878, 1.112, 15.718], [7.216, 6.553, 24.669], [1.967, 4.072, 22.908], [5.122, 6.928, 15.974], [5.471, 10.481, 19.229], [8.813, 3.008, 19.014], [5.486, 1.52, 20.548], [0.218, 3.743, 24.723], [7.213, 7.998, 20.914], [5.465, 7.848, 24.3], [0.215, 10.436, 23.194], [0.25, 9.377, 19.39], [7.214, 3.743, 24.725], [8.81, 4.166, 13.369], [0.215, 8.996, 24.723], [8.963, 1.349, 22.713], [8.949, 0.283, 19.093], [7.278, 9.375, 19.366], [3.695, 9.825, 14.417], [1.94, 0.277, 19.124], [8.909, 1.658, 20.588], [9.017, 6.876, 20.622], [8.965, 7.849, 24.301], [8.967, 6.6, 22.716], [3.717, 6.552, 24.672], [5.465, 2.597, 24.299], [5.463, 1.348, 22.714], [0.215, 1.302, 24.666], [1.861, 3.43, 15.992], [7.214, 8.994, 24.724], [0.328, 2.758, 14.8], [5.463, 6.596, 22.716], [0.68, 3.503, 17.517], [8.966, 2.597, 24.299], [1.965, 7.85, 24.304], [7.254, 0.221, 21.035], [7.196, 5.431, 21.012], [0.216, 5.188, 23.201], [5.467, 9.319, 22.908], [3.716, 5.186, 23.199], [7.216, 1.301, 24.671], [1.905, 1.488, 20.682], [7.216, 5.184, 23.198], [1.964, 6.6, 22.719], [1.966, 2.597, 24.296], [7.217, 10.435, 23.197], [3.715, 3.743, 24.724], [9.435, 10.068, 15.016], [1.9, 8.198, 19.026], [6.882, 6.86, 16.878], [0.98, 9.87, 15.26], [0.28, 7.957, 20.9], [6.984, 5.515, 14.734], [2.827, 1.622, 15.819], [1.185, 7.948, 15.145], [0.859, 6.197, 13.774], [5.885, 5.001, 12.235], [3.441, 2.752, 20.375], [4.929, 6.027, 13.893], [1.909, 5.216, 15.108], [7.177, 2.705, 20.887], [0.147, 9.949, 17.252], [8.963, 5.549, 19.094], [3.421, 3.81, 17.429], [4.148, 0.299, 15.822], [8.779, 0.46, 16.788], [2.022, 5.192, 19.22], [3.807, 4.229, 19.158], [6.104, 7.746, 18.683], [3.867, 7.978, 20.535], [2.856, 6.349, 12.698], [6.257, 3.185, 15.478]]}, "structure_after_r2SCAN": {"cell_angstrom": [10.5, 10.5, 30.0], "elements": "Si O O O O Si Si O O O Si O Si O O Si Si O Si Si O O O O O O O Si O O Si O O O O O O O Si O Si Si O O Si O Si O O O O Si O O O O Si O O O Si O O Si O O Si O O Si Si Si O O O O Hf O O Hf Hf O O O O O Hf O O O O O Hf O O O Hf O O O O O O Hf O O Hf Hf Hf O O O O O Hf O O Hf Hf Hf O O Hf O O Hf O O O O Hf Hf O O Hf O Hf O Hf Hf O Hf Hf O O O Po Po O O O O Po O O Po O O O O O Ta Po O Ta O O O Po", "tags": "1111101001001000110101010100110100111100100110101001001000011110010110111121112112111211121211222122111121221212211111122222212121221122221222221111111111111111111111111", "positions_angstrom": [[6.086, 3.355, 12.139], [6.586, 8.494, 12.387], [1.742, 8.443, 11.436], [8.887, 9.453, 12.589], [4.609, 2.698, 11.868], [1.683, 9.349, 5.998], [9.211, 6.783, 9.694], [3.358, 4.165, 8.594], [4.925, 0.256, 5.756], [8.432, 7.918, 10.54], [9.61, 0.079, 6.182], [5.833, 0.377, 8.222], [4.139, 1.306, 11.231], [0.012, 7.313, 8.874], [5.95, 8.423, 5.426], [5.747, 9.278, 8.492], [8.455, 2.366, 10.124], [0.702, 4.412, 12.493], [7.364, 8.308, 6.27], [9.32, 2.793, 14.264], [2.105, 6.207, 7.841], [9.104, 1.596, 13.211], [8.967, 1.576, 6.004], [9.805, 3.234, 10.422], [4.511, 8.769, 7.547], [5.609, 8.724, 9.955], [7.072, 8.589, 7.854], [4.584, 9.181, 5.953], [8.786, 0.877, 10.739], [9.614, 5.865, 15.107], [1.116, 0.447, 8.303], [2.909, 0.432, 11.813], [8.209, 4.13, 6.694], [3.106, 8.949, 5.275], [8.458, 6.823, 13.0], [7.343, 9.548, 17.374], [8.306, 2.552, 15.549], [5.388, 0.27, 11.456], [8.014, 2.541, 6.926], [8.266, 6.064, 8.595], [8.129, 8.132, 12.116], [0.682, 6.831, 7.47], [0.907, 7.991, 6.391], [0.492, 0.163, 12.274], [5.444, 9.158, 11.484], [1.533, 2.036, 8.288], [9.39, 0.425, 12.178], [8.243, 2.182, 8.498], [1.436, 4.821, 9.997], [2.145, 10.183, 7.31], [6.48, 2.259, 6.518], [1.637, 10.081, 11.31], [10.131, 0.107, 7.74], [10.202, 5.732, 6.814], [6.515, 2.647, 13.549], [7.892, 6.78, 6.101], [8.597, 5.654, 7.045], [3.987, 2.076, 7.328], [8.492, 9.428, 5.863], [9.693, 5.772, 10.838], [0.184, 4.496, 10.974], [3.363, 6.606, 10.132], [7.142, 2.981, 10.919], [5.31, 1.259, 6.96], [0.48, 10.253, 5.304], [3.65, 1.721, 9.764], [3.064, 2.584, 8.526], [1.249, 10.368, 9.786], [4.171, 8.366, 12.018], [2.675, 5.5, 9.161], [3.0, 7.393, 11.522], [8.411, 5.594, 14.072], [8.942, 8.203, 19.259], [0.228, 2.656, 20.644], [1.867, 9.264, 23.076], [0.08, 0.123, 21.216], [3.458, 9.46, 19.391], [4.399, 4.12, 14.721], [8.865, 9.264, 23.074], [5.422, 6.753, 20.763], [1.9, 6.702, 20.733], [3.617, 8.938, 24.889], [5.199, 5.364, 19.293], [3.638, 5.398, 21.238], [3.585, 0.189, 21.217], [1.862, 1.291, 22.874], [-0.085, 4.21, 19.35], [0.094, 5.402, 21.193], [5.4, 2.877, 19.222], [5.366, 4.012, 23.075], [6.884, 4.777, 17.485], [8.867, 4.016, 23.078], [7.083, 4.13, 19.491], [3.719, 9.6, 17.419], [3.616, 1.245, 24.829], [0.115, 6.497, 24.839], [3.618, 10.376, 23.358], [5.677, 1.148, 15.827], [7.116, 6.496, 24.834], [1.867, 4.015, 23.073], [4.998, 6.753, 16.098], [5.372, 10.424, 19.399], [8.715, 2.938, 19.159], [5.393, 1.452, 20.719], [0.119, 3.686, 24.888], [7.1, 7.95, 21.058], [5.366, 7.791, 24.465], [0.115, 10.378, 23.359], [0.153, 9.311, 19.538], [7.115, 3.686, 24.89], [8.744, 4.124, 13.472], [0.115, 8.939, 24.888], [8.864, 1.292, 22.878], [8.873, 0.221, 19.252], [7.181, 9.325, 19.507], [3.409, 9.848, 14.606], [1.84, 0.21, 19.28], [8.824, 1.593, 20.749], [8.908, 6.82, 20.786], [8.865, 7.792, 24.465], [8.867, 6.543, 22.88], [3.617, 6.495, 24.837], [5.365, 2.54, 24.464], [5.364, 1.291, 22.878], [0.116, 1.245, 24.831], [1.782, 3.44, 16.151], [7.114, 8.937, 24.889], [0.306, 2.776, 14.883], [5.364, 6.539, 22.881], [0.538, 3.573, 17.607], [8.866, 2.54, 24.464], [1.865, 7.793, 24.468], [7.162, 0.169, 21.184], [7.093, 5.373, 21.17], [0.116, 5.13, 23.365], [5.367, 9.262, 23.072], [3.617, 5.129, 23.363], [7.117, 1.244, 24.835], [1.805, 1.412, 20.85], [7.117, 5.128, 23.363], [1.865, 6.543, 22.884], [1.866, 2.54, 24.46], [7.117, 10.378, 23.361], [3.616, 3.686, 24.888], [9.261, 10.082, 15.168], [1.808, 8.128, 19.189], [6.73, 6.761, 17.038], [0.808, 9.884, 15.344], [0.175, 7.902, 21.051], [6.952, 5.548, 14.797], [2.624, 1.557, 16.126], [0.983, 7.992, 15.093], [0.845, 6.13, 13.837], [5.862, 4.954, 12.333], [3.325, 2.69, 20.523], [4.862, 5.899, 13.993], [1.935, 5.201, 15.171], [7.089, 2.651, 21.037], [0.056, 9.893, 17.372], [8.843, 5.492, 19.253], [3.316, 3.805, 17.587], [3.976, 0.279, 16.006], [8.701, 0.435, 16.963], [1.914, 5.132, 19.403], [3.71, 4.178, 19.333], [5.996, 7.683, 18.806], [3.774, 7.914, 20.702], [2.847, 6.316, 12.717], [6.24, 3.117, 15.49]]}, "run_times": ["melt and quench of 2 cells with the learned potential PET-MAD, 64 runs (169 atoms): 2,143 to 4,948 s each on 4 vCPUs (AMD EPYC, Intel Xeon).", "r²SCAN relaxation, 128 runs (169 atoms): 543 to 2,041 s each on 16 vCPUs (AMD EPYC, Intel Xeon).", "HSE06 single point, 4 runs (169 atoms): 779 to 1,603 s each on 16 vCPUs (AMD EPYC)."]}